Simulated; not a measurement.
{"formula": "OsB2", "space_group": "Pmmn", "property": "relaxed structure and ground state", "method": {"name": "r²SCAN0", "program": "dft", "in_general": "The crystal is relaxed with density functional theory in a plane-wave PAW code, using r²SCAN0, a hybrid of r²SCAN with a quarter of exact exchange, with spin. DFT starts from a learned potential's guess (PET-MAD or PET-OMat) where that lies near the starting structure, and from the starting structure too where the guess goes far. A few collinear magnetic orders are tried wherever a moment survives, and the relaxation keeps the starting symmetry unless such an order lowers it. All this is at 0 K, for perfectly ordered crystals, without zero-point energy, spin–orbit coupling, a Hubbard U or long-range dispersion forces. Here r²SCAN relaxes each crystal first and searches its magnetic orders. r²SCAN0 then relaxes it again on a coarser k-mesh, and its energy is corrected to the usual mesh by the change that r²SCAN shows between the two. In HSE06, where we tested it, that leaves an error of about 2 meV per atom in an insulator, and up to 20 in a metal. Where both functionals give a crystal no moments and a gap of over 0.15 eV, and r²SCAN shows that the coarser mesh displaces its structure, that is corrected in the same way."}, "notes": ["r²SCAN0 began from r²SCAN's result, and ran on a coarser k-mesh. Its energy is corrected to the usual mesh by the change that r²SCAN shows between the two, which in a metal leaves it uncertain by 5 to 20 meV per atom."], "structure": {"origin_choice": 2, "cell": {"a": 2.849, "b": 4.662, "c": 4.062}, "sites": [["Os", "2a", 0.25, 0.25, 0.1573], ["B", "4e", 0.25, 0.0551, 0.64]], "relaxed_in": "r²SCAN0", "starting_structure": "a measured one from the Crystallography Open Database", "before_relaxation": {"space_group": "Pmmn", "origin_choice": 2, "cell": {"a": 2.872, "b": 4.684, "c": 4.076}, "sites": [["Os", "2a", 0.25, 0.25, 0.1535], ["B", "4e", 0.25, 0.058, 0.632]]}}, "values": {"volume_Å3_per_atom": 8.99, "density_g_per_cm3": 13.04, "formation_energy_eV_per_atom": -0.308, "band_gap_eV": 0.0, "magnetic_order": "none"}, "measured": ["Measured at an unlisted temperature: a = 2.872 Å, b = 4.684 Å and c = 4.076 Å (Acta Chemica Scandinavica, 1963; COD 1510804). The relaxed volume is 1.6% smaller. In the measured cell, the relaxed fractional coordinates put every atom within 0.04 Å of its measured place."], "notes_on_the_results": {"notes": ["Relaxed OsB₂: space group Pmmn, 6 atoms in the primitive cell, 8.99 Å³ per atom, 13.04 g/cm³", "Neighbours: Os has 8 B (2 at 2.16, 4 at 2.18 and 2 at 2.29 Å) and 6 Os (2 at 2.85 and 4 at 3.02 Å). B has 3 B (1 at 1.82 and 2 at 1.89 Å) and 4 Os (1 at 2.16, 2 at 2.18 and 1 at 2.29 Å).", "Formation energy: −0.308 eV per atom, from hcp Os (space group P6_3/mmc) and α-rhombohedral B (space group R-3m).", "Magnetism: no moments. No lower state with moments came from a search in r²SCAN, or from a start with high spins in r²SCAN0.", "r²SCAN had relaxed the crystal to 9.15 Å³ per atom.", "Band gap (r²SCAN0): none, so it is a metal."]}, "run_times": {"this_calculation": ["r²SCAN single point, 7 runs (6 atoms): from 4 s (250 k-points) to 9 s (1,584 k-points) on 4 vCPUs (AMD EPYC), summing to 45 s.", "r²SCAN relaxation (6 atoms, 672 k-points, 7 steps): 12 s on 4 vCPUs (AMD EPYC).", "r²SCAN relaxation (6 atoms, 1,584 k-points, 4 steps): 7 s on 16 vCPUs (AMD EPYC).", "r²SCAN0 single point, 3 runs (6 atoms, 250 k-points): from 21 s to 71 s (spin-polarised) on 16 vCPUs (AMD EPYC), summing to 2.6 min.", "r²SCAN0 relaxation (6 atoms, 250 k-points, 6 steps): 3.6 min on 16 vCPUs (AMD EPYC).", "Together these used 1.7 vCPU-hours."]}}